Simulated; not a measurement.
{"conductor": "PtAl (B20)", "space_group": "P2_13 (198)", "shape": "a free-standing (100) film with both faces ending in Al and Pt that, as cut, lies 0.92 Å above the next layer, of Al and Pt", "atoms_in_the_bare_cut's_repeat": "Al10Pt10", "cover_on_the_upper_face": "F", "nominal_thickness_nm_at_r²SCAN's_lattice": 1.22, "series": ["The (100) films of PtAl (B20) with both faces ending in Al and Pt that, as cut, lies 0.92 Å above the next layer, of Al and Pt, with F on the upper face", "Covers on the 1.22 nm (100) film of PtAl (B20) with both faces ending in Al and Pt that, as cut, lies 0.92 Å above the next layer, of Al and Pt"], "about": "The ballistic conductance counts the channels that are open along the current, with the atoms at rest. It's the most that this perfect periodic structure could pass, with ideal contacts, and isn't a resistivity: a real line conducts far less once it's longer than a mean free path, and roughness can scatter its surface's states most.", "method": "Plane-wave PAW DFT in VASP, in r²SCAN, PBEsol, RPBE and PBEsol+SOC, at 450 eV, with the datasets F, Al and Pt, about 13 Å of vacuum and no dipole correction. The structure is r²SCAN's, and in PBEsol and RPBE it's scaled evenly to that method's own bulk volume, without being relaxed again. PBEsol+SOC adds spin–orbit coupling to PBEsol's converged potential, without further self-consistency. The self-consistent run, which gives the work function, has a Gaussian smearing of 0.06 eV, and k-points that span 60 Å or more. In its fixed potential we took the bands and their slopes at 288 k-points in r²SCAN. Our own script then continued each level linearly across its cell of that mesh, found the chemical potential at 300 K, and averaged the number of open channels over the electrons' energies. The bulk's values are calculated likewise, along the same direction. The nominal thickness is that of a layer that holds the conductor's atoms at the bulk's mean volume for an atom. The adsorption energy is over the bare film and half of a molecule of F2, at 0 K and with no zero-point energy, so a negative one binds. 1 fΩ m² is 10⁻¹⁵ Ω m², and one quantum is 77.5 µS.", "structure_found_by": "It's a flat cut through the crystal. It keeps r²SCAN's bulk lattice along its plane, in the shortest repeat. PBEsol relaxed all its atoms, both as cut and from a shaken start with no symmetry. The shaken one ended no lower, to within 7 meV, so r²SCAN then relaxed the other. Longer repeats and other packings weren't searched, so it needn't be the lowest form, and a real film might reconstruct or break up. One F atom in each repeat was then set on the upper face at 6 places in turn, and the whole film was shaken and relaxed in PBEsol. Those ended up to 0.60 eV apart, and r²SCAN relaxed the lowest, in any symmetry that it nearly had and that cost it no energy. Other coverages, other orders and starts beneath the face weren't tried. The cover has one atom in each repeat of the bare film, or 4.2 per nm². It's perfectly ordered, so it changes the bands but scatters nothing. Its atoms lie 4.9 Å apart, in rows that are 4.9 Å apart and run at 0° to [010] and 90° to [001]. r²SCAN's relaxation has 0.1 eV of smearing, and k-points that span 40 Å or more. With those it also tried a start with parallel moments and one with mixed signs. No moment of 0.1 μB stayed that lowers the cell by 3 meV, so the final runs start with no spin.", "tests": "Our sums gave free electrons' exact conductance within 1% in one, two and three dimensions, but they can miscount at a node or a small gap, usually upwards, unless the mesh there is very fine. Several metals' bulk conductances are within about 1% of those that a second code, our DFT code, gave by another method, and CoSi's and CuAl2's within 3%. A finer mesh moved most tested bulks' by at most about 1%. In seven films, of Cu, Ru, Mo, NiAl, MoP, CoSi and NbAs, a cutoff of 600 eV, 5 Å more vacuum, denser k-points or a finer mesh for the bands moved r²SCAN's conductance by at most 1.1%, its excess energy by 0.4% and its work function by 0.03 eV (0.7%). ", "lab_check": "The conductance hasn't been checked against measurements. The work functions missed our check, on 24 clean faces of ten elements, in films of 1.5 nm or more, against Derry, Kern and Worth's recommended values (as arXiv:1902.07811 quotes them). On average r²SCAN's were 0.28 eV (5.9%) off, PBEsol's 0.20 eV (4.2%) and RPBE's 0.41 eV (8.7%), mostly too low, where our mark was 5%. Their changes between faces were 38 to 43% off, against a mark of 35%, though about 89% had the right sign.", "results": {"r²SCAN": {"ballistic_conductance_along": {"[010]": {"in_quanta_of_2e2_over_h_per_nm_of_width": 4.21, "per_area_of_the_cross_section_per_fOhm_m2": 0.267, "the_bulk's_per_fOhm_m2": 0.202, "over_the_bulk's": 1.32, "over_the_bare_film's": 0.842, "quanta_with_the_chemical_potential_shifted_by_eV": {"-0.2": 5.19, "-0.1": 3.54, "+0.1": 4.52, "+0.2": 4.76}, "conductivity_over_the_bulk's_if_all_states_had_one_lifetime": 1.08}, "[001]": {"in_quanta_of_2e2_over_h_per_nm_of_width": 4.22, "per_area_of_the_cross_section_per_fOhm_m2": 0.268, "the_bulk's_per_fOhm_m2": 0.202, "over_the_bulk's": 1.32, "over_the_bare_film's": 0.859, "quanta_with_the_chemical_potential_shifted_by_eV": {"-0.2": 5.26, "-0.1": 3.63, "+0.1": 4.39, "+0.2": 4.42}, "conductivity_over_the_bulk's_if_all_states_had_one_lifetime": 1.19}}, "density_of_states_at_the_chemical_potential_per_eV_and_atom_of_the_conductor": 0.225, "the_bulk's_density_of_states": 0.136, "mean_of_the_two_faces'_work_functions_eV": 5.61, "adsorption_energy_eV_per_atom": -4.11}, "PBEsol": {"lengths_scaled_by": 0.9981, "ballistic_conductance_along": {"[010]": {"in_quanta_of_2e2_over_h_per_nm_of_width": 4.21, "per_area_of_the_cross_section_per_fOhm_m2": 0.268, "the_bulk's_per_fOhm_m2": 0.209, "over_the_bulk's": 1.29, "over_the_bare_film's": 0.824, "quanta_with_the_chemical_potential_shifted_by_eV": {"-0.2": 5.47, "-0.1": 3.64, "+0.1": 4.61, "+0.2": 4.89}, "conductivity_over_the_bulk's_if_all_states_had_one_lifetime": 1.05}, "[001]": {"in_quanta_of_2e2_over_h_per_nm_of_width": 4.24, "per_area_of_the_cross_section_per_fOhm_m2": 0.27, "the_bulk's_per_fOhm_m2": 0.209, "over_the_bulk's": 1.29, "over_the_bare_film's": 0.848, "quanta_with_the_chemical_potential_shifted_by_eV": {"-0.2": 5.56, "-0.1": 3.72, "+0.1": 4.46, "+0.2": 4.5}, "conductivity_over_the_bulk's_if_all_states_had_one_lifetime": 1.17}}, "density_of_states_at_the_chemical_potential_per_eV_and_atom_of_the_conductor": 0.235, "the_bulk's_density_of_states": 0.149, "mean_of_the_two_faces'_work_functions_eV": 5.6, "adsorption_energy_eV_per_atom": -3.87}, "RPBE": {"lengths_scaled_by": 1.0133, "ballistic_conductance_along": {"[010]": {"in_quanta_of_2e2_over_h_per_nm_of_width": 4.23, "per_area_of_the_cross_section_per_fOhm_m2": 0.265, "the_bulk's_per_fOhm_m2": 0.232, "over_the_bulk's": 1.14, "over_the_bare_film's": 0.811, "quanta_with_the_chemical_potential_shifted_by_eV": {"-0.2": 5.68, "-0.1": 4.21, "+0.1": 4.74, "+0.2": 5.0}, "conductivity_over_the_bulk's_if_all_states_had_one_lifetime": 0.964}, "[001]": {"in_quanta_of_2e2_over_h_per_nm_of_width": 4.3, "per_area_of_the_cross_section_per_fOhm_m2": 0.27, "the_bulk's_per_fOhm_m2": 0.232, "over_the_bulk's": 1.16, "over_the_bare_film's": 0.843, "quanta_with_the_chemical_potential_shifted_by_eV": {"-0.2": 5.71, "-0.1": 4.12, "+0.1": 4.61, "+0.2": 4.62}, "conductivity_over_the_bulk's_if_all_states_had_one_lifetime": 1.1}}, "density_of_states_at_the_chemical_potential_per_eV_and_atom_of_the_conductor": 0.24, "the_bulk's_density_of_states": 0.185, "mean_of_the_two_faces'_work_functions_eV": 5.43, "adsorption_energy_eV_per_atom": -3.76}, "PBEsol+SOC": {"lengths_scaled_by": 0.9981, "ballistic_conductance_along": {"[010]": {"in_quanta_of_2e2_over_h_per_nm_of_width": 4.05, "per_area_of_the_cross_section_per_fOhm_m2": 0.258, "the_bulk's_per_fOhm_m2": 0.198, "over_the_bulk's": 1.31, "over_the_bare_film's": 0.871, "quanta_with_the_chemical_potential_shifted_by_eV": {"-0.2": 4.88, "-0.1": 3.63, "+0.1": 4.4, "+0.2": 4.49}, "conductivity_over_the_bulk's_if_all_states_had_one_lifetime": 1.12}, "[001]": {"in_quanta_of_2e2_over_h_per_nm_of_width": 3.94, "per_area_of_the_cross_section_per_fOhm_m2": 0.251, "the_bulk's_per_fOhm_m2": 0.198, "over_the_bulk's": 1.27, "over_the_bare_film's": 0.878, "quanta_with_the_chemical_potential_shifted_by_eV": {"-0.2": 5.02, "-0.1": 3.79, "+0.1": 4.19, "+0.2": 4.15}, "conductivity_over_the_bulk's_if_all_states_had_one_lifetime": 1.17}}, "density_of_states_at_the_chemical_potential_per_eV_and_atom_of_the_conductor": 0.24, "the_bulk's_density_of_states": 0.167}}, "agreement_on_the_conductance_per_area": {"[010]": {"range_across_methods_as_percent_of_their_mean": 4, "it_is": "above the bulk's in every method"}, "[001]": {"range_across_methods_as_percent_of_their_mean": 7, "it_is": "above the bulk's in every method"}}, "inside_the_film": {"about": "In r²SCAN. The shares of the conductance along [010] weigh each state by its projections on the atoms' spheres, which favour d orbitals.", "layers": 10, "spacings_of_the_top_layers_in_the_bulk_and_here_A": [[0.923, 0.861], [1.516, 1.552], [0.923, 0.897]], "the_cover": {"atoms_per_nm2": 4.2, "height_over_the_conductor's_highest_atom_A": 1.58, "bonds_within_1.25_times_its_shortest_A": {"Al": [1.67]}, "percent_of_the_conductance": 1.0}, "percent_of_the_conductance_by_layer_from_the_top": [["AlPt", 10.6], ["AlPt", 12.5], ["AlPt", 9.7], ["AlPt", 9.4], ["AlPt", 8.3], ["AlPt", 7.8], ["AlPt", 9.0], ["AlPt", 8.0], ["AlPt", 12.1], ["AlPt", 11.5]]}, "structure_in_r²SCAN": {"repeat_A": [[4.8774, 0.0, 0.0], [0.0, 4.8774, 0.0]], "currents'_directions": {"[010]": [1.0, 0.0, 0.0], "[001]": [0.0, 1.0, 0.0]}, "atoms_A": [["Pt", 6.494, 4.257, 7.655], ["Al", 5.611, 6.761, 7.629], ["Al", 4.07, 4.229, 8.325], ["Pt", 8.056, 6.664, 8.421], ["Pt", 5.581, 5.782, 10.008], ["Al", 6.542, 8.199, 9.974], ["Al", 8.028, 5.782, 10.854], ["Pt", 4.092, 8.237, 10.843], ["Pt", 6.524, 4.249, 12.401], ["Al", 5.587, 6.705, 12.403], ["Al", 4.079, 4.252, 13.304], ["Pt", 8.03, 6.698, 13.29], ["Pt", 5.57, 5.788, 14.806], ["Al", 6.522, 8.214, 14.853], ["Al", 8.007, 5.748, 15.722], ["Pt", 4.099, 8.237, 15.731], ["Pt", 6.467, 4.23, 17.221], ["Al", 5.547, 6.636, 17.337], ["Al", 4.009, 4.351, 18.321], ["Pt", 7.98, 6.7, 17.958], ["F", 4.204, -1.021, 19.906]]}, "run_times": ["r²SCAN relaxation of a bulk crystal, in VASP, 2 runs (8 atoms): 48 to 188 s each on 16 vCPUs (AMD EPYC).", "r²SCAN bands of a bulk crystal, in VASP (8 atoms): 1,477 s on 32 vCPUs (AMD EPYC).", "PBEsol relaxation of a bulk crystal, in VASP, 2 runs (8 atoms): 23 to 57 s each on 16 vCPUs (AMD EPYC, Intel Xeon).", "PBEsol bands of a bulk crystal, in VASP (8 atoms): 867 s on 32 vCPUs (Intel Xeon).", "RPBE relaxation of a bulk crystal, in VASP, 2 runs (8 atoms): 16 to 48 s each on 16 vCPUs (Intel Xeon).", "RPBE bands of a bulk crystal, in VASP (8 atoms): 452 s on 32 vCPUs (AMD EPYC).", "PBEsol bands with spin–orbit coupling of a bulk crystal, in VASP (8 atoms): 1,218 s on 32 vCPUs (Intel Xeon).", "PBEsol relaxation of a film, in VASP, 9 runs (20 to 21 atoms): 132 to 1,726 s each on 32 vCPUs (AMD EPYC, Intel Xeon).", "r²SCAN relaxation of a film, in VASP, 2 runs (20 to 21 atoms): 1,322 to 2,264 s each on 32 vCPUs (AMD EPYC, Intel Xeon).", "r²SCAN single point of a film, in VASP, 5 runs (20 to 21 atoms): 347 to 2,719 s each on 32 vCPUs (AMD EPYC, Intel Xeon).", "r²SCAN bands of a film, in VASP, 2 runs (20 to 21 atoms): 2,146 to 2,907 s each on 32 vCPUs (AMD EPYC, Intel Xeon).", "r²SCAN single point of a bulk crystal, in VASP (8 atoms): 227 s on 16 vCPUs (AMD EPYC).", "PBEsol bands of a film, in VASP, 2 runs (20 to 21 atoms): 866 to 1,880 s each on 32 vCPUs (AMD EPYC, Intel Xeon).", "PBEsol single point of a bulk crystal, in VASP (8 atoms): 63 s on 16 vCPUs (Intel Xeon).", "RPBE bands of a film, in VASP, 2 runs (20 to 21 atoms): 1,807 to 1,908 s each on 32 vCPUs (AMD EPYC, Intel Xeon).", "RPBE single point of a bulk crystal, in VASP (8 atoms): 135 s on 16 vCPUs (Intel Xeon).", "PBEsol bands with spin–orbit coupling of a film, in VASP, 2 runs (20 to 21 atoms): 4,816 to 8,098 s each on 32 vCPUs (AMD EPYC).", "PBEsol relaxation of a film, in VASP, which ended unfinished, 4 runs (21 atoms): 1,844 to 2,585 s each on 32 vCPUs (AMD EPYC, Intel Xeon).", "r²SCAN relaxation of a molecule, in VASP, 2 runs (2 atoms): 22 to 31 s each on 16 vCPUs (AMD EPYC).", "r²SCAN single point of a molecule, in VASP (2 atoms): 42 s on 16 vCPUs (AMD EPYC).", "PBEsol single point of a film, in VASP (20 atoms): 205 s on 32 vCPUs (AMD EPYC).", "PBEsol relaxation of a molecule, in VASP, 2 runs (2 atoms): 6 to 47 s each on 16 vCPUs (AMD EPYC).", "PBEsol single point of a molecule, in VASP (2 atoms): 12 s on 16 vCPUs (AMD EPYC).", "RPBE single point of a film, in VASP (20 atoms): 291 s on 32 vCPUs (AMD EPYC).", "RPBE relaxation of a molecule, in VASP, 2 runs (2 atoms): 8 to 17 s each on 16 vCPUs (AMD EPYC).", "RPBE single point of a molecule, in VASP (2 atoms): 12 s on 16 vCPUs (AMD EPYC)."]}